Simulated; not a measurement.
{"material": "amorphous Zr₀.₆Pr₀.₄O₁.₈ on monolayer WSe₂", "family": "amorphous insulators on monolayer channels", "design": {"channel": "WSe2", "host": "Zr", "guest": "Pr", "share": 0.4, "nitrogen": 0}, "what": "one cell of amorphous Zr₀.₆Pr₀.₄O₁.₈", "formula": "Pr14Zr21O63", "method": "Quenched from the melt with the learned potential PET-MAD, which also gave the vibrations, and relaxed with its cell in r²SCAN (our DFT code). The gap with vibrations is from one snapshot, so its difference from the gap at rest is noisy. A gap is at Γ. It passes over one filled level for every 20 anions, and up to as many empty ones that are spread over fewer than ten atoms. The optical permittivity is from r²SCAN in VASP.", "check_against_measurements": {"summary": "This method failed its check, against 20 barriers for holes by photoemission on MoS₂ and WS₂ of one or more layers. A change of insulator was 1.31 eV off (root mean square), where 0.5 was allowed and predicting no change gives 1.28. The values were 1.0 eV off, and the worst, one each of TiO₂ and ZnO, 2.5 eV. Three changes of channel on silica were 0.95 eV off, against 0.57. Six conduction edges by internal photoemission were from 0.4 eV too low to 1.4 eV too high. These figures are from before hydrogen was tethered to the anions in the melt. The channel's gap, which the barrier for electrons subtracts, is unchecked, as are the density, the permittivity and the bonds.", "properties": {}}, "known_limit": "Where our DFT code holds a lanthanide's 4f shell in the core, it uses pslibrary's PAW files with an added f projector. That projector was set by agreement with VASP, so a repeat in VASP isn't wholly independent.", "caveats": ["The learned potential treated Pr as La. DFT has Pr with its 4f shell in the core, so the edges leave out any 4f levels.", "By our own rule, a cell is partly crystallised if its cations' strongest Bragg peak is over half a perfect crystal's. Glassy ones have 0.15 to 0.4 of it, and some lie between.", "The hybrid's gaps of these glasses can miss those of real films by about 2 eV either way. Silica's is 9.9 eV against a measured 8.9 (Afanas'ev and Stesmans, 2000)."], "quench_ps": 13.8, "partly_crystallised": false, "density_g_cm3": 5.574, "optical_permittivity_zz": 4.113, "gap_ev": {"r2scan": 4.11, "hse06": 5.122, "dielectric_dependent_pbe0": 5.82, "dielectric_dependent_pbe0_with_vibrations": 5.606}, "cations": {"Pr": {"anions_around": 6.643, "median_bond_angstrom": 2.439}, "Zr": {"anions_around": 5.952, "median_bond_angstrom": 2.104}}, "largest_force_left_ev_angstrom": 0.041, "structure_from_learned_potential": {"lattice_angstrom": [[11.361, 0.0, 0.0], [0.0, 11.361, 0.0], [0.0, 0.0, 11.361]], "sites_fractional": [["O", 0.3393, 0.0379, 0.6857], ["Zr", 0.9424, 0.8781, 0.5234], ["O", 0.2292, 0.0273, 0.1821], ["O", 0.806, 0.6482, 0.2382], ["Zr", 0.297, 0.8951, 0.5679], ["Zr", 0.861, 0.262, 0.4987], ["O", 0.7527, 0.9624, 0.9285], ["Zr", 0.8577, 0.8152, 0.8583], ["O", 0.2394, 0.0302, 0.9178], ["O", 0.4013, 0.7577, 0.6025], ["Pr", 0.1102, 0.0385, 0.7448], ["O", 0.8091, 0.7737, 0.4887], ["O", 0.0736, 0.7222, 0.1779], ["O", 0.5847, 0.127, 0.8072], ["O", 0.3738, 0.3242, 0.145], ["Pr", 0.1308, 0.065, 0.3641], ["Pr", 0.3922, 0.9218, 0.2615], ["Zr", 0.1474, 0.4112, 0.3635], ["O", 0.1393, 0.699, 0.9096], ["Zr", 0.8971, 0.0823, 0.9823], ["O", 0.1557, 0.5367, 0.7075], ["O", 0.2574, 0.8226, 0.3954], ["Zr", 0.629, 0.9804, 0.0718], ["Pr", 0.0562, 0.375, 0.7936], ["O", 0.2311, 0.4011, 0.9389], ["O", 0.3291, 0.4056, 0.3963], ["O", 0.7585, 0.8961, 0.2359], ["O", 0.5855, 0.2993, 0.0202], ["O", 0.3776, 0.2161, 0.9135], ["Zr", 0.0971, 0.6981, 0.7287], ["O", 0.1508, 0.2512, 0.4421], ["O", 0.8675, 0.7257, 0.0175], ["Pr", 0.3113, 0.2433, 0.5797], ["O", 0.9967, 0.8469, 0.3433], ["O", 0.9275, 0.6922, 0.7574], ["O", 0.4944, 0.6349, 0.2426], ["O", 0.7675, 0.4928, 0.8955], ["O", 0.9558, 0.3262, 0.6215], ["O", 0.7358, 0.1854, 0.3328], ["Zr", 0.4005, 0.4733, 0.2466], ["Zr", 0.7975, 0.545, 0.0668], ["Pr", 0.1619, 0.5593, 0.0649], ["Pr", 0.673, 0.3094, 0.8365], ["O", 0.0608, 0.5577, 0.4182], ["O", 0.7529, 0.3983, 0.5064], ["O", 0.6361, 0.6209, 0.0381], ["Zr", 0.6288, 0.6089, 0.8487], ["O", 0.2338, 0.5689, 0.2702], ["Zr", 0.1312, 0.7098, 0.3554], ["Zr", 0.9507, 0.3259, 0.1727], ["O", 0.1206, 0.9796, 0.5479], ["O", 0.0609, 0.7458, 0.5451], ["O", 0.6135, 0.964, 0.6281], ["O", 0.5859, 0.5787, 0.6765], ["O", 0.3801, 0.539, 0.0683], ["O", 0.386, 0.4214, 0.634], ["O", 0.1644, 0.2305, 0.7368], ["Zr", 0.4109, 0.3795, 0.9753], ["Pr", 0.6138, 0.7648, 0.5878], ["O", 0.2013, 0.8428, 0.72], ["O", 0.8764, 0.933, 0.6911], ["O", 0.1287, 0.361, 0.1936], ["Pr", 0.3644, 0.5848, 0.7289], ["O", 0.7, 0.7643, 0.7973], ["O", 0.4697, 0.6913, 0.8839], ["O", 0.5604, 0.8559, 0.3929], ["O", 0.5626, 0.8318, 0.1462], ["Pr", 0.5488, 0.4351, 0.5058], ["Zr", 0.6291, 0.2622, 0.1866], ["O", 0.9093, 0.0507, 0.4396], ["O", 0.8337, 0.1687, 0.8385], ["O", 0.9902, 0.9474, 0.8973], ["O", 0.49, 0.9644, 0.9712], ["O", 0.5511, 0.0887, 0.1957], ["Zr", 0.414, 0.0627, 0.8464], ["O", 0.0069, 0.2235, 0.0093], ["Zr", 0.9088, 0.7953, 0.1839], ["O", 0.9663, 0.481, 0.0671], ["Zr", 0.8449, 0.0563, 0.2711], ["O", 0.5565, 0.3846, 0.2887], ["O", 0.5092, 0.2382, 0.5332], ["O", 0.9836, 0.1584, 0.2352], ["O", 0.9434, 0.3689, 0.3497], ["O", 0.357, 0.0298, 0.4443], ["Zr", 0.73, 0.0442, 0.7308], ["Pr", 0.5826, 0.0784, 0.4627], ["Zr", 0.6378, 0.7336, 0.2951], ["Pr", 0.8527, 0.5643, 0.4451], ["O", 0.7485, 0.1617, 0.602], ["Pr", 0.2157, 0.1975, 0.0593], ["O", 0.7651, 0.1222, 0.1046], ["O", 0.5157, 0.4548, 0.8553], ["O", 0.3194, 0.7861, 0.1115], ["O", 0.7758, 0.3816, 0.1506], ["Pr", 0.159, 0.8757, 0.0242], ["O", 0.9502, 0.9587, 0.1224], ["Zr", 0.464, 0.6997, 0.0609], ["O", 0.6465, 0.6174, 0.429]]}, "structure_after_r2scan": {"lattice_angstrom": [[11.48, 0.034, 0.067], [0.034, 11.237, 0.035], [0.067, 0.035, 11.309]], "sites_fractional": [["O", 0.3408, 0.0368, 0.6838], ["Zr", 0.9449, 0.8754, 0.5285], ["O", 0.2269, 0.0306, 0.1825], ["O", 0.8028, 0.6458, 0.2372], ["Zr", 0.2968, 0.8945, 0.5654], ["Zr", 0.8622, 0.2569, 0.504], ["O", 0.7519, 0.9629, 0.9287], ["Zr", 0.8586, 0.8169, 0.8546], ["O", 0.2388, 0.0299, 0.9189], ["O", 0.3996, 0.752, 0.5977], ["Pr", 0.1167, 0.0392, 0.746], ["O", 0.8157, 0.7634, 0.5039], ["O", 0.0718, 0.7242, 0.1783], ["O", 0.5778, 0.1295, 0.8025], ["O", 0.366, 0.3252, 0.1496], ["Pr", 0.1289, 0.0655, 0.3645], ["Pr", 0.3912, 0.9275, 0.2581], ["Zr", 0.1446, 0.4133, 0.3644], ["O", 0.1413, 0.7004, 0.9145], ["Zr", 0.8953, 0.0859, 0.9783], ["O", 0.1631, 0.5373, 0.7111], ["O", 0.2554, 0.8265, 0.3903], ["Zr", 0.6303, 0.9828, 0.0743], ["Pr", 0.066, 0.3718, 0.7954], ["O", 0.2313, 0.4027, 0.9395], ["O", 0.3257, 0.4099, 0.4014], ["O", 0.7572, 0.8953, 0.2347], ["O", 0.5837, 0.2987, 0.0247], ["O", 0.3768, 0.2138, 0.9233], ["Zr", 0.1043, 0.6996, 0.7347], ["O", 0.1537, 0.2505, 0.4399], ["O", 0.8673, 0.7256, 0.0162], ["Pr", 0.3175, 0.2382, 0.5698], ["O", 0.9918, 0.8467, 0.3457], ["O", 0.9358, 0.6944, 0.7589], ["O", 0.4889, 0.6365, 0.2419], ["O", 0.7638, 0.4937, 0.8927], ["O", 0.9586, 0.3091, 0.6286], ["O", 0.7387, 0.1817, 0.334], ["Zr", 0.397, 0.4739, 0.2497], ["Zr", 0.7967, 0.5457, 0.0617], ["Pr", 0.1607, 0.559, 0.0679], ["Pr", 0.6677, 0.3108, 0.8374], ["O", 0.0548, 0.5588, 0.4208], ["O", 0.755, 0.3973, 0.5164], ["O", 0.636, 0.6271, 0.0378], ["Zr", 0.6271, 0.6122, 0.8473], ["O", 0.2291, 0.5698, 0.2724], ["Zr", 0.129, 0.7122, 0.3576], ["Zr", 0.9509, 0.3276, 0.1726], ["O", 0.1215, 0.9796, 0.5497], ["O", 0.0715, 0.7494, 0.5472], ["O", 0.6119, 0.9602, 0.6282], ["O", 0.5866, 0.5758, 0.676], ["O", 0.3764, 0.5416, 0.0691], ["O", 0.3956, 0.4128, 0.6366], ["O", 0.1794, 0.2297, 0.7352], ["Zr", 0.4086, 0.3794, 0.9792], ["Pr", 0.6133, 0.7612, 0.5829], ["O", 0.2069, 0.8442, 0.7227], ["O", 0.8761, 0.9372, 0.6925], ["O", 0.1255, 0.3639, 0.193], ["Pr", 0.3694, 0.5822, 0.7281], ["O", 0.704, 0.7643, 0.791], ["O", 0.4689, 0.6948, 0.8812], ["O", 0.5606, 0.8559, 0.3909], ["O", 0.558, 0.8345, 0.1461], ["Pr", 0.5517, 0.4326, 0.5054], ["Zr", 0.6326, 0.2636, 0.1906], ["O", 0.9125, 0.052, 0.4402], ["O", 0.8242, 0.1719, 0.8399], ["O", 0.9909, 0.9513, 0.8949], ["O", 0.4935, 0.9687, 0.9731], ["O", 0.5531, 0.0883, 0.2039], ["Zr", 0.4116, 0.062, 0.8476], ["O", 0.0095, 0.2258, 0.9982], ["Zr", 0.9067, 0.7921, 0.1823], ["O", 0.9655, 0.4824, 0.0639], ["Zr", 0.8494, 0.0532, 0.2704], ["O", 0.5543, 0.3876, 0.2882], ["O", 0.5113, 0.2353, 0.5162], ["O", 0.9861, 0.1566, 0.2293], ["O", 0.9427, 0.3668, 0.3502], ["O", 0.3557, 0.0316, 0.4426], ["Zr", 0.7231, 0.0422, 0.7311], ["Pr", 0.5893, 0.0717, 0.4561], ["Zr", 0.6325, 0.7317, 0.2888], ["Pr", 0.8462, 0.5604, 0.4355], ["O", 0.7453, 0.1568, 0.599], ["Pr", 0.2129, 0.1995, 0.0583], ["O", 0.7669, 0.1222, 0.1067], ["O", 0.5123, 0.4579, 0.8594], ["O", 0.3181, 0.7916, 0.1099], ["O", 0.7767, 0.3822, 0.1511], ["Pr", 0.1534, 0.88, 0.0301], ["O", 0.95, 0.9562, 0.1203], ["Zr", 0.46, 0.7033, 0.0589], ["O", 0.6431, 0.6169, 0.4253]]}, "run_times": ["r²SCAN and HSE06 on the channel in our DFT code, 2 runs (3 to 12 atoms): 24 to 45 s each on 16 vCPUs (AMD EPYC, Intel Xeon).", "melt, quench and vibrations of the glass with PET-MAD, 6 runs (98 atoms): 1,494 to 2,670 s each on 4 vCPUs (AMD EPYC).", "r²SCAN relaxation of the glass in our DFT code, 6 runs (98 atoms): 124 to 771 s each on 16 vCPUs (AMD EPYC, Intel Xeon).", "levels of the glass in our DFT code, once with HSE06 and twice with dielectric-dependent PBE0, 6 runs (98 atoms): 216 to 422 s each on 16 vCPUs (AMD EPYC, Intel Xeon).", "melt and quench of the film with PET-MAD, 16 runs (124 atoms): 1,286 to 2,872 s each on 4 vCPUs (AMD EPYC, Intel Xeon).", "relaxation of the sheet on the film with PET-MAD and D3, 16 runs (160 atoms): 384 to 839 s each on 4 vCPUs (AMD EPYC).", "r²SCAN+rVV10 relaxation of the stack in our DFT code, 16 runs (160 atoms): 88 to 340 s each on 16 vCPUs (AMD EPYC, Intel Xeon)."]}